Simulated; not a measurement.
{"formula": "LaY2Se3", "space_group": "Immm", "property": "electric field gradients and quadrupole couplings", "method": {"name": "r²SCAN+rVV10", "program": "dft", "known_error": "In our tests on 74 crystals, 83 quadrupole couplings of various elements lay typically 10% from the measured ones, and within 25% four times in five, though small ones can be far off."}, "notes": ["The gradients are for atoms at rest. Vzz is the tensor's principal value of largest size. A coupling is the size of eQVzz/h, for the isotope's tabulated quadrupole moment Q (Stone, IAEA, INDC(NDS)-0833, 2021). A site's number counts its element's sites in the structure's order."], "caution": "Some of these results are doubtful; see the notes after them.", "structure": {"cell": {"a": 4.111, "b": 5.87, "c": 12.487}, "sites": [["La", "2a", 0, 0, 0], ["Y", "4i", 0, 0, 0.3387], ["Se", "2d", 0.5, 0, 0.5], ["Se", "4j", 0.5, 0, 0.1782]], "relaxed_in": "r²SCAN+rVV10", "starting_structure": "a calculated one from the Alexandria database"}, "values": {"sites": {"La": {"Vzz_1e21_V_per_m2": -5.35, "asymmetry": 0.29, "Vzz_axis": "along b (towards a neighbouring Se)", "isotope": "139La", "quadrupole_coupling_size_MHz": 26.6, "highest_NQR_line_MHz": 5.66}, "Y": {"Vzz_1e21_V_per_m2": 1.91, "asymmetry": 0.05}, "Se1": {"Vzz_1e21_V_per_m2": -5.06, "asymmetry": 0.29}, "Se2": {"Vzz_1e21_V_per_m2": 2.84, "asymmetry": 0.25}}}, "ground_state": {"method": "r²SCAN+rVV10", "program": "dft", "energy_above_hull_meV_per_atom": 18, "magnetic_order": "none"}, "notes_on_the_results": {"notes": ["At Y, Se1 and Se2, a coarser mesh of k-points may change the gradient by up to a quarter, or by 0.04 × 10²¹ V/m² where it is small.", "The remaining notes are on the crystal's structure and ground state.", "The crystal lies 18 meV per atom above another structure of this formula, one from OQMD in space group P-3m1."]}, "run_times": {"this_property": ["r²SCAN+rVV10 single point with electric field gradients, 2 runs (6 atoms): 13 s (1,280 k-points) and 20 s (2,880 k-points) on 16 vCPUs (AMD EPYC)."]}}